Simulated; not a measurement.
{"formula": "Ag3VO4", "space_group": "C2/c", "property": "a U for most anions' p and metals' d shells, and the gap", "method": {"name": "ACBN0, starting from the crystal as relaxed in r²SCAN", "program": "Octopus 16.4; Quantum ESPRESSO 7.5", "run_in": "PBEsol+U by ACBN0", "as_run": ["Octopus calculated a U, less its J, for each shell below, from its own orbitals and occupations by ACBN0, self-consistently in PBEsol, without spin or spin–orbit coupling and with no atom moved."], "by_quantity": ["band gap: PBEsol with ACBN0's U's"], "in_general": "ACBN0 gives most anions' p shells and most metals' filled or filling d shells a U, from their Hartree–Fock energy, self-consistently in PBEsol without spin–orbit coupling. Its orbitals aren't orthogonalised, which can change gaps by 1 eV. A magnet starts from its ground state's order, and its orbitals' states aren't searched. On 67 crystals, four magnetic, our tests missed measured gaps by 0.5 eV on average, and by up to 2.4. Octopus calculates the U's and the bands, and Quantum ESPRESSO checks the gap with the same U's. Our own scripts read the gaps from them."}, "notes": ["Octopus calculated a U, less its J, for each shell below, from its own orbitals and occupations by ACBN0, self-consistently in PBEsol, without spin or spin–orbit coupling and with no atom moved.", "The band edges were sought on the k-mesh, and at the ground state's own edges and nearest valleys."], "structure": {"cell": {"a": 10.083, "b": 4.986, "c": 10.202, "beta": 115.64}, "sites": [["Ag", "4a", 0, 0, 0], ["Ag", "8f", 0.2378, 0.4528, 0.0945], ["V", "4e", 0, 0.5358, 0.25], ["O", "8f", 0.0931, 0.3329, 0.3979], ["O", "8f", 0.1207, 0.2653, 0.7127]], "relaxed_in": "r²SCAN", "starting_structure": "a measured one from the Crystallography Open Database"}, "values": {"band_gap_by_ACBN0_in_eV": 1.43, "mean_U_of_the_most_electronegative_anion's_p_shell_by_ACBN0_in_eV": 2.2}, "notes_on_the_results": {"notes": ["Hubbard U: Ag1 4d 5.50, Ag2 4d 4.86, V 3d 0.14, O1 2p 2.23 and O2 2p 2.21 eV. No other shell gets one. A state counts towards a U by its share on that shell, so the U is smaller, often by half, where the shell's band mixes with another.", "Band gap: those U's give 1.43 eV (Quantum ESPRESSO, which checks it, gives 1.43 eV). It is indirect, and the least direct one is 1.81 eV. In plain PBEsol, on the same structure, the gap is 0.82 eV."]}, "run_times": {"this_calculation": ["Octopus, PBEsol ACBN0 self-consistent DFT+U ground state with a second run without U (16 atoms, 32 k-points, 30×56×34 real-space grid): 39 min on 16 vCPUs (AMD EPYC)."]}}